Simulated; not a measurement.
{"formula": "Na2PtSe2", "space_group": "Cmc2_1", "property": "point defect", "of": {"defect": "Na on Pt's site"}, "method": {"name": "HSE06 supercell at one k-point, with the atoms held where r²SCAN left them after a search in PBEsol, and corrected for its size", "program": "VASP 6.6.1, with our DFT code for the band gap and the permittivities, our DFT code for the step to the valence-band top, and pydefect 0.10.1 for the correction", "known_error": "This sort of defect wasn't checked systematically, but donors' levels deeper than 0.1 eV were 0.3 eV from measured ones on average, and anion vacancies' 0.5 eV. Any check of this hybrid's levels against measurement, here or in the notes, used r²SCAN's step from the supercell's highest filled level to the valence-band top. None was repeated with the hybrid's own step, which is used here. That step is calculated in our DFT code, and is taken to be the same in VASP."}, "notes": ["Charges from +1 to −1 were calculated, in a supercell of 50 atoms whose images lie 10.7 Å apart. There, at one mean-value k-point, away from Γ, VASP relaxed eight defect structures with PBEsol, and then, with r²SCAN, the best at each charge that the defect held. A relaxation stops, often at its first step in the second functional, once it is predicted to gain under 4 meV more in the first or 8 meV in the second, and that gain is counted. One that runs out of steps may have up to 50 meV left. The size correction (after Kumagai and Oba) uses a static permittivity of 7.9 to 16.2 by axis.", "Only the nearest neighbours are listed, so longer bonds may be left out.", "The remaining notes are on the crystal's structure and ground state.", "The gap in r²SCAN is typically 20 to 30% too narrow, by our tests."], "caution": "Some of these results are doubtful; see the notes after them.", "structure": {"cell": {"a": 3.709, "b": 10.748, "c": 11.309}, "sites": [["Na", "4a", 0, 0.0618, 0], ["Na", "4a", 0, 0.3253, 0.2287], ["Pt", "4a", 0, 0.3632, 0.882], ["Se", "4a", 0, 0.0511, 0.2611], ["Se", "4a", 0, 0.2225, 0.503]], "relaxed_in": "r²SCAN", "starting_structure": "a calculated one from the Materials Project"}, "values": {"host_band_gap_eV": 1.83, "stable_charges": [0, -1], "further_charges_may_be_stable": true, "transition_levels": [{"charges": "0/-1", "above_valence_band_eV": null, "below_conduction_band_eV": null}]}, "ground_state": {"method": "r²SCAN", "program": "our DFT code", "energy_above_hull_meV_per_atom": 0, "magnetic_order": "none"}, "notes_on_the_results": {"notes": ["VASP then ran HSE06 on two of the defect's structures and on the perfect cell, with the atoms held. Those are the states that were stable in r²SCAN or might become so, and the hybrid hasn't tested any other charge. The valence-band top is the perfect cell's highest level, moved by HSE06's own step from its k-point to the true top, and the gap of 1.8 eV is HSE06's by our DFT code. These values leave out spin–orbit coupling, which narrows the ground state's gap by 0.02 eV. The step from the perfect cell's highest filled level to the valence-band top is 0.20 eV, by two HSE06 runs in our DFT code on r²SCAN's structures: the perfect supercell at its one k-point, and the crystal's own cell on a k-mesh. Having only one k-point shifts that level, usually downwards through the exact exchange, and counting the step from it cancels that error.", "As the Fermi level rises through the gap, the defect's charge goes from 0 to −1. (0/−1) isn't settled: at a charge of 0, the search for a trapped hole found only one that has at most a quarter of its orbital on any one atom, and whose depth this method can't give. Such a carrier can still be a small polaron that one atom shares with its neighbours. By r²SCAN or r²SCAN+rVV10, with the self-interaction taken out, most that we examined had over two thirds of their orbital on seven atoms. It isn't known whether the defect can turn positive.", "Counting from the valence-band top, the study from r²SCAN's energies, in the same gap, has (0/−1) not settled.", "At a charge of −1, it has 4 Se at 2.74 to 2.77 Å and 4 Na at 3.27 Å, where Pt had 4 Se at 2.48 Å and 4 Na at 3.13 to 3.25 Å.", "In HSE06 some of the charge is in a band at a charge of 0, so that state is left out.", "These further numbers aren't settled. A state at a charge of 0 isn't counted, since some of the charge is in a band. If it is counted, then by HSE06's own states, at 0 and −1, (0/−1) lies 0.06 eV above the valence-band top. The energy of a hole in a wide orbital depends on the cell. At its one k-point, the perfect crystal's highest filled level lies 0.20 eV below the valence-band top, and the hole gains up to 0.12 eV by exchange with itself.", "The remaining notes are on the crystal's structure and ground state.", "An estimate puts this formula's other structure higher. It rests on a stored DFT result in our DFT code's r²SCAN+rVV10, shifted by a fit to the scale of our DFT code's r²SCAN. Only the shift depends on a structure that a learned potential relaxed."]}, "run_times": {"this_property": ["Our DFT code, r²SCAN single point (10 atoms, 48 k-points): 9 s on 4 vCPUs (AMD EPYC).", "Our DFT code, HSE06 single point with band energies (10 atoms, 96 k-points, bands at 4 k-points): 2.0 min on 16 vCPUs (AMD EPYC).", "Our DFT code, r²SCAN single point with band energies (10 atoms, 96 k-points, bands at 4 k-points): 14 s on 4 vCPUs (AMD EPYC).", "Our DFT code, r²SCAN DFPT Γ-point phonons, permittivity and Born charges with their ground state (10 atoms, 80 k-points, further k-points of its own for the field's response): 51 s on 16 vCPUs (AMD EPYC).", "pydefect, finite-size charge corrections, 13 runs: 2 to 3 s each on 4 vCPUs, summing to 30 s.", "Our DFT code, HSE06 single point of the perfect supercell for the step to the valence-band top (50 atoms, 1 k-point): 40 s on 16 vCPUs (Intel Xeon).", "Our DFT code, HSE06 single point with band edges for the step to the valence-band top (10 atoms, 105 k-points): 65 s on 16 vCPUs (Intel Xeon).", "Its runs, timed or not, include those on the perfect crystal, and the semilocal search for the defect's structures."]}}